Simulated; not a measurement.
{"formula": "SnGe4O9", "space_group": "C2", "property": "large polarons", "method": {"name": "r²SCAN, by Fröhlich's model and Feynman's solution of it, from the band masses, the Born charges and the vibrations at Γ", "program": "dft", "known_error": "In our tests on six simple semiconductors and halides, the electrons' coupling lay within 20% of the value that follows from measurements in five (listed by Devreese, arXiv:cond-mat/0004497) and was half of it in CuCl (whose measured phonon we took from memory), and holes, edges of d or f bands and compounds of Pb, Bi or Po weren't tested."}, "notes": ["Spin–orbit coupling is left out. Where an edge is made of the levels of Sn, other than s levels, it can change that carrier's mass severalfold, and the other values change with the mass.", "Masses are in electron masses, at the polar phonons' energy from each band edge, and α is the Fröhlich coupling. The model leaves out short-range forces, which can trap a carrier whatever its α.", "Here k is in the reciprocal vectors of the cell that is given.", "The remaining notes are on the crystal's structure and ground state.", "The gap in r²SCAN is typically 20 to 30% too narrow, by our tests."], "caution": "Some of these results are doubtful; see the notes after them.", "values": {"electron_frohlich_coupling": 4.89, "electron_polaron_binding_meV": 239, "electron_polaron_mass_m_e": null, "hole_frohlich_coupling": 7.43, "hole_polaron_binding_meV": null, "hole_polaron_mass_m_e": null, "mean_longitudinal_polar_phonon_meV": 45}, "structure": {"cell": {"a": 7.385, "b": 11.504, "c": 4.645, "beta": 114.76}, "sites": [["Sn", "2a", 0, 0, 0], ["Ge", "2a", 0, 0.708, 0], ["Ge", "2b", 0, 0.5318, 0.5], ["Ge", "4c", 0.2198, 0.3108, 0.3185], ["O", "2a", 0, 0.2709, 0], ["O", "4c", 0.1059, 0.8385, 0.8445], ["O", "4c", 0.1307, 0.5981, 0.8642], ["O", "4c", 0.1983, 0.4434, 0.4966], ["O", "4c", 0.22, 0.7045, 0.3933]], "relaxed_in": "r²SCAN", "starting_structure": "a calculated one from the Open Quantum Materials Database"}, "ground_state": {"method": "r²SCAN", "program": "dft", "energy_above_hull_meV_per_atom": 73, "magnetic_order": "none"}, "notes_on_the_results": {"notes": ["ε∞ is 3.73 and ε₀ is 19.6, and 1/ε∞ − 1/ε₀, as a mean over directions, is 0.211. The longitudinal polar modes that screen most lie between 10 and 109 meV. One mean stands for them only roughly.", "Electrons, at a point near k = (0.21, 0.02, 0.01): the conductivity mass is 1.3, and α uses ⟨√m⟩² = 1.5. Summed over the polar modes, α is 4.89, and with a mean phonon of 45 meV the length √(ħ/2mω) is 7.5 Å. The polaron is bound by 239 meV, and its mass is 7.6. With the band's anisotropy, the coupling is taken to add to the polaron's mass as α = 5.73 would in a round band. By direction and band, the masses run from about 0.70 to 3.3 or more, so one mass stands for them only roughly. The polaron's mass counts as no value, since at so strong a coupling it rises steeply with any error in α, and the carrier may trap itself. Another valley at the zone-boundary point k = (0, 0, 0.5), 0.09 eV further from the gap, is left out.", "Holes, at a point near k = (0.43, 0, 0.22): the conductivity mass is 3.2, and α uses ⟨√m⟩² = 3.6. Summed over the polar modes, α is 7.43, and with a mean phonon of 46 meV the length √(ħ/2mω) is 4.8 Å. The polaron is bound by 405 meV, and its mass is 170. With the band's anisotropy, the coupling is taken to add to the polaron's mass as α = 8.73 would in a round band. By direction and band, the masses run from about 1.9 to 7.6 or more, so one mass stands for them only roughly. The polaron's binding and mass count as no value, since so strongly coupled a carrier may well trap itself and hop, which a large polaron's model doesn't describe.", "In this method a strain lowers the structure's energy, so it is mechanically unstable, and these values are for it undistorted."]}, "run_times": {"this_property": ["r²SCAN DFPT Γ-point phonons, permittivity and Born charges with their ground state (14 atoms, 54 k-points, further k-points of its own for the field's response): 28 s on 16 vCPUs (AMD EPYC).", "r²SCAN single point with band energies, 2 runs (14 atoms, 54 k-points): 16 s (bands at 197 k-points) and 27 s (bands at 393 k-points) on 16 vCPUs (AMD EPYC).", "r²SCAN single point with band energies, 5 runs (14 atoms, 54 k-points): from 10 s (bands at 1 k-point) to 13 s (bands at 15 k-points) on 4 vCPUs (AMD EPYC), summing to 57 s.", "Together these used 23 vCPU-minutes."]}}